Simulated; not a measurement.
{"formula": "Ti2Ge3Si", "space_group": "Pmma", "property": "barrier to an atom's migration", "of": {"atom": "Ge", "mechanism": "vacancy", "path": "the easiest"}, "method": {"name": "r²SCAN in a supercell, on paths from nudged elastic bands in the learned potential PET-MAD", "program": "The DFT code, with UPET 0.3.1 and ASE 3.30 for the paths", "known_error": "For vacancies in eight pure metals in our tests, plain r²SCAN missed measured barriers by 0.12 eV on average."}, "notes": ["The barrier is the least energy, above the lowest form of one isolated vacancy, at which the hops that were found join into an endless path. The energy to make the vacancy, its binding to other defects, and zero-point motion are left out.", "The supercell has 96 atoms and repeats every 10.3 Å, with the crystal's lattice held. The vacancy is neutral, since the crystal is a metal.", "The potential's own values and the size corrections come from structures that the learned potential PET-MAD relaxed and DFT didn't. The potential was trained on r²SCAN.", "Only hops between Ge's own sites were tried, though in an alloy a path through another element's may be lower.", "Each energy has its own size correction, for the strain between the defect and its periodic copies, which the potential finds in a cell of 288 atoms.", "An element's sites are numbered in the order in which the structure lists them.", "Fixed settings of the search for hops, unless a run says otherwise: BFGS relaxes the defect's forms to 0.015 eV/Å or for 150 steps, whichever comes first. A band starts with 5 to 9 images between its ends, and has springs of 1 eV/Å² and the improved tangent. FIRE moves it to 0.3 eV/Å or for 25 steps, and then, with its top image climbing and looser limits for the others, to 0.04 eV/Å or for 80 steps. A band that passes a resting place is split there. A top image that hasn't settled is then moved on its own, by BFGS. A hop is given up if its ends relax to other places, if over 0.12 eV/Å is left on its top image, or if an atom jumps over 2.2 Å between images. In a larger cell BFGS relaxes each form and saddle to 0.01 eV/Å or for 110 steps, with a saddle kept from moving along its band. Any band still running 120 minutes into the search is stopped, and so is any relaxation at 180 minutes.", "Fixed settings of DFT's correction of a hop: it takes up to 10 quasi-Newton steps, which start from the potential's force constants and move no atom over 0.2 Å. They end once the next is predicted to change the energy by under 0.02 eV, or 0.06 after the last that is allowed, and that change is added. A saddle whose first forces reach 0.15 eV/Å (rms) is also tested by a step off it, if any step is left."], "caution": "Some of these results are doubtful; see the notes after them.", "values": {"barrier_eV": 0.12, "path_crosses_the_crystal": "along a", "hops_calculated_in_DFT": [{"between": "Ge3 and Ge3", "length_Å": 2.54, "direction": "in the ac plane", "saddle_above_the_lowest_form_eV": 0.12}, {"between": "Ge1 and Ge1", "length_Å": 2.54, "direction": "in the ac plane", "saddle_above_the_lowest_form_eV": 0.13}], "energy_above_the_lowest_form_eV": {"Ge3": 0.0, "Ge1": 0.0}, "neighbours_of_the_moving_atom": {"at_the_limiting_saddle": "4 Ti at 2.57 Å and 2 Ge at 2.71 Å", "nearest_other_atom_there": "Ti at 3.61 Å", "nearest_Ti_there_had_they_not_moved": "2.54 Å", "nearest_Ti_when_it_is_on_its_lattice_site": "6 at 2.64 to 3.02 Å"}, "size_correction_in_the_barrier_eV": -0.01, "by_the_learned_potential_alone": {"barrier_eV": 0.17, "energies_along_the_limiting_hop_without_size_correction_eV": [0.0, 0.05, 0.14, 0.18, 0.15, 0.06, 0.0], "limiting_hop_bows_by_Å": 0.0}}, "structure": {"cell": {"a": 3.639, "b": 3.61, "c": 14.252}, "sites": [["Ti", "2e", 0.25, 0, 0.1079], ["Ti", "2f", 0.25, 0.5, 0.6076], ["Ge", "2e", 0.25, 0, 0.4379], ["Ge", "2e", 0.25, 0, 0.7497], ["Ge", "2f", 0.25, 0.5, 0.9379], ["Si", "2f", 0.25, 0.5, 0.2499]], "relaxed_in": "r²SCAN", "starting_structure": "an ordered model of a disordered alloy, made by putting other elements into a structure from the Materials Project or the Crystallography Open Database and relaxing it with the learned potential PET-OMat"}, "ground_state": {"method": "r²SCAN", "program": "dft", "energy_above_hull_meV_per_atom": 54, "magnetic_order": "none"}, "notes_on_the_results": {"notes": ["As the potential relaxes it, without DFT, the vacancy is lowest at Ge3. It is 0.03 eV higher at Ge1 and 0.60 eV higher at Ge2.", "On the potential's vacancy and saddle, r²SCAN found forces of 0.07 eV/Å (rms). Relaxing them in r²SCAN moved atoms by up to 0.07 Å. That took 1 step for the vacancy and 1 step for the saddle.", "No barrier is given for all three directions, since the lowest path that was found between Ge's own sites needs a hop of 3.23 Å, while Si's lie 2.56 Å from them, so that a cycle of jumps through those, which isn't tried, may be lower.", "In the supercell the potential has 0.18 eV for the saddle that limits its own easiest path, and on the same structures, with no atom moved, a second potential, PET-OMat, has 0.18 eV.", "The search follows a limited number of forms and hops, and can miss a lower path. Of 13 candidate hops, 6 were followed to a saddle."]}, "run_times": {"this_property": ["The learned potential PET-MAD, relaxations and nudged elastic bands for a vacancy's hops (95 atoms, at least 6 paths, minima and saddles relaxed again with 287 atoms): 4.0 min on 16 vCPUs (AMD EPYC).", "The learned potential PET-MAD, finite-difference Hessian to precondition DFT's steps, 4 runs (95 atoms): 94 to 97 s each on 4 vCPUs, summing to 6.4 min.", "r²SCAN single point, 8 runs (95 atoms, 32 k-points): 97 s to 2.1 min each on 16 vCPUs (AMD EPYC), summing to 15 min.", "Together these used 5.4 vCPU-hours."]}}